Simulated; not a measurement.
{"formula": "CrNb4S8", "space_group": "P6_3/mmc", "property": "dilute substitutional solute", "of": {"solute": "Mn"}, "method": {"name": "r²SCAN supercell, relaxed in a fixed cell and corrected for its strain", "program": "dft", "known_error": "In pure non-magnetic metals, plain r²SCAN missed 22 measured heats of solution by 0.13 eV on average and up to 0.5, 32 changes of volume by 0.6 Å³ and up to 3.8, with transition metals' the worst, and 18 bindings with a vacancy by 0.07 eV and up to 0.2, and all three heats at saturation were 0.3 to 0.7 eV too high; no compound was checked; no magnet was checked in this functional."}, "notes": ["One atom of Mn took the place of one of Cr or Nb or S in an antiferromagnetic supercell of 104 atoms that repeats every 13.4 Å, and the atoms were relaxed in the fixed cell. Each of seven unlike sites was calculated.", "An element's sites are numbered in the order in which the structure lists them.", "The remaining notes are on the crystal's structure and ground state.", "Without a U, r²SCAN can turn an insulating sulfide or selenide with moments into a metal, as r²SCAN did GaV₄S₈ in our tests, though most such metals had no gap in HSE06 either.", "r²SCAN can give a metal moments that are too large, or that the real one lacks, and can choose the wrong order."], "structure": {"cell": {"a": 6.682, "c": 12.106}, "sites": [["Cr", "2a", 0, 0, 0], ["Nb", "2b", 0, 0, 0.25], ["Nb", "6h", 0.4937, 0.9874, 0.25], ["S", "4f", "1/3", "2/3", 0.1185], ["S", "12k", 0.1661, 0.3322, 0.6212]], "relaxed_in": "r²SCAN", "starting_structure": "a calculated one from the Materials Project"}, "values": {"replaces": "Cr", "heat_of_solution_from_its_element_eV": -2.3, "chemical_potential_of_the_replaced_atom_for_that_heat_from_its_element_eV": -2.48, "heat_of_solution_at_saturation_eV": 0.12, "change_of_volume_Å3_per_solute_atom": 4.7, "solute_moment_μB": 4.0}, "ground_state": {"method": "r²SCAN", "program": "dft", "energy_above_hull_meV_per_atom": 0, "magnetic_order": "antiferromagnetic"}, "notes_on_the_results": {"notes": ["Its heat of solution on Cr is −2.30 eV, counted from antiferromagnetic δ-Mn (space group Im-3m, lower in r²SCAN than its usual form), so dissolving it gives off heat. That is for the growth of the host that favours the solute most, with a chemical potential, counted from the element at 0 K, of −2.48 eV for Cr, in equilibrium with solid NbS₂ from the Materials Project. The heat would be −1.12 eV on Nb1, −1.03 eV on Nb2, −0.99 eV on Nb2, 1.44 eV on S1, 1.55 eV on S2 and 1.55 eV on S2, in the growth that favours each. So those differences needn't be site preferences. The Mn prefers the site of Cr to that of Nb1 by 1.13 eV where the host is grown poorest in Cr, the site of Cr to that of Nb1 by 1.12 eV where it is poorest in Nb, and the site of Cr to that of Nb1 by 1.85 eV where it is poorest in S. At saturation the heat on Cr is 0.12 eV, with chemical potentials, counted from the elements at 0 K, of −2.42 eV for Mn and −2.48 eV for Cr, in equilibrium with solid MnNb₄S₈ from the Materials Project. The higher the heat at saturation, the less dissolves.", "With the Mn on Cr, relaxing moves the nearest atoms: 6 S by 0.05 Å outwards. The Mn stays on the site, and as nearest neighbours has 6 S at 2.47 Å. By the cell's stress and the host's bulk modulus, each atom of Mn would swell the crystal by 4.7 Å³, or 26% of a mean atom's volume. The Mn has a moment of 3.98 μB. A real solute's may fluctuate or be screened, which this calculation can't show, and its size and heat depend on it. The cell has a net moment of 1.30 μB, along the solute's.", "On Nb1 the Mn would change the volume by −2.8 Å³, has a moment of 2.13 μB, and has 6 S at 2.35 Å. On Nb2 it would change the volume by +0.3 Å³, has a moment of 3.05 μB, and has 6 S at 2.28 to 2.56 Å. On Nb2 it would change the volume by +0.2 Å³, has a moment of 3.06 μB, and has 6 S at 2.29 to 2.69 Å. On S1 it would change the volume by −4.7 Å³, ends 1.04 Å off the site, has a moment of 4.44 μB, and has 3 S at 2.62 Å.", "No site between the atoms was calculated. Each cell was relaxed again after the Mn had been pushed 0.3 Å off its place, so that no symmetry could hold it. That lowered the cell's energy by 0.05 eV for the lone Mn on S2 and 0.04 eV for the lone Mn on S2, and the results above are for those forms. A lower form may still have been missed. Zero-point motion and the entropy of vibrations are left out."]}, "run_times": {"this_property": ["Choice of a supercell: 2 s on 16 vCPUs (AMD EPYC).", "r²SCAN single point, 27 runs (spin-polarised): from 46 s (104 atoms, 2×2×2 k-mesh) to 12 min (104 atoms, 96 k-points) on 16 vCPUs (AMD EPYC), summing to 71 min.", "r²SCAN single point, 3 runs (104 atoms, 96 k-points, spin-polarised): 8.1 to 8.6 min each on 32 vCPUs (Intel Xeon), summing to 25 min.", "r²SCAN relaxation in a fixed cell, 23 runs (104 atoms, 2×2×2 k-mesh, spin-polarised): from 55 s (4 steps) to 4.5 min (10 steps) on 16 vCPUs (AMD EPYC), summing to 57 min.", "Together these used 47 vCPU-hours.", "Its runs, timed or not, include those on the perfect crystal, but not any shared ones behind its elements' energies and its competing phases."]}}